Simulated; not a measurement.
{"formula": "Sr2Ag2ZrS5", "space_group": "C2/m", "property": "dielectric response", "method": {"name": "r²SCAN perturbation theory, at 0 K", "program": "dft", "known_error": "In our tests against measurements, in r²SCAN, electronic permittivities over 5, in transition metals' compounds, were typically 16% too high (12 crystals)."}, "notes": ["In our tests on crystals that have gaps under 1.5 eV and no Pb or Bi, the electronic permittivity was up to 40% off.", "The indices and the reflectance, at normal incidence, hold well below the gap and above the vibrations, and the polarisability is by Clausius and Mossotti's relation. A single permittivity is a mean over directions, and the single index and the reflectance follow from the mean electronic permittivity. The principal indices are listed lowest first, and the birefringence is their spread.", "Tensors have x along a and y in the plane of a and b, and a Born tensor is that of the atom at its site's listed position, with a row for each direction of the field. An element's sites are numbered in the structure's order.", "The listed frequencies are harmonic, at Γ and transverse, with each degenerate set given once. Stability away from Γ wasn't calculated.", "The remaining notes are on the crystal's structure and ground state.", "r²SCAN puts Cu's and Ag's filled d levels too high, so such a compound's gap is typically 0.6 to 1.1 eV too narrow, and can close."], "caution": "Some of these results are doubtful; see the notes after them.", "values": {"static_permittivity": null, "electronic_permittivity": 7.13, "ionic_permittivity": null, "refractive_index": 2.67, "principal_refractive_indices": [2.498, 2.684, 2.818], "birefringence": 0.321, "reflectance_below_the_gap": 0.207, "electronic_polarisability_Å3_per_formula_unit": 36.1, "static_permittivity_tensor": null, "electronic_permittivity_tensor": [[6.24, 0, 0.03], [0, 7.21, 0], [0.03, 0, 7.94]], "born_charges_e": [{"site": "Ag", "mean": 1.16, "tensor": [[1.04, 0, 0.01], [0, 1.04, 0], [-0.11, 0, 1.41]]}, {"site": "Sr", "mean": 2.6, "tensor": [[2.89, 0, 0.02], [0, 2.48, 0], [0.07, 0, 2.44]]}, {"site": "Zr", "mean": 5.79, "tensor": [[3.51, 0, 0.57], [0, 7.1, 0], [1.44, 0, 6.76]]}, {"site": "S1", "mean": -2.25, "tensor": [[-2.25, 0, -0.14], [0, -1.96, 0], [-0.15, 0, -2.55]]}, {"site": "S2", "mean": -2.7, "tensor": [[-2.04, 0, -0.67], [0, -1.99, 0], [-1.09, 0, -4.06]]}, {"site": "S3", "mean": -2.84, "tensor": [[-2.52, 0, 0.43], [0, -4.1, 0], [0.48, 0, -1.89]]}], "infrared_active_frequencies_cm-1": [18, 35, 54, 78, 116, 129, 141, 175, 183, 191, 211, 219, 253, 268, 298], "permittivity_that_each_adds": null, "other_optical_frequencies_cm-1": [56, 65, 89, 101, 118, 133, 156, 220, 222, 229, 285, 335], "highest_polar_longitudinal_frequency_cm-1": 346}, "structure": {"cell": {"a": 13.024, "b": 3.895, "c": 10.285, "beta": 120.18}, "sites": [["Ag", "4i", 0.3496, 0, 0.5842], ["Sr", "4i", 0.1546, 0, 0.7418], ["Zr", "2a", 0, 0, 0], ["S", "2d", 0, 0.5, 0.5], ["S", "4i", 0.1716, 0, 0.2697], ["S", "4i", 0.3933, 0, 0.0571]], "relaxed_in": "r²SCAN", "starting_structure": "a calculated one, made by putting other elements into a structure from the Materials Project or the Crystallography Open Database and relaxing it with the learned potential PET-OMat"}, "ground_state": {"method": "r²SCAN", "program": "dft", "energy_above_hull_meV_per_atom": 13, "magnetic_order": "none"}, "notes_on_the_results": {"notes": ["The least direct gap is only 0.90 eV in r²SCAN, whose gaps are usually too narrow, so the electronic permittivity and the figures that grow with it may be too large. In our tests r²SCAN's ε∞ was 7% above measurement in GaAs, but 29% in Cu₂O, whose band edge has d states.", "The static permittivity is too unsure to count as a result. A polar vibration, at 18 cm⁻¹, is too near zero to tell whether the crystal would distort, since for such a vibration a real frequency under 20 cm⁻¹ can't be told from an imaginary one. As calculated, the static permittivity would be 86.6 along b, and from 13.6 to 83.8 in the plane of a and c, with a mean of 61.3. The polar vibrations' mean frequency, weighted by what each adds and taken over inverse squares, is only roughly 26 cm⁻¹.", "The lowest optical vibration's kinetic energy is 63% Ag, 17% Sr and 17% S, and the highest one's 99% S.", "The structure's symmetry forbids piezoelectricity."]}, "run_times": {"this_property": ["r²SCAN DFPT Γ-point phonons, permittivity and Born charges with their ground state (10 atoms, 108 k-points, further k-points of its own for the field's response): 4.9 min on 4 vCPUs (Intel Xeon 6975P-C).", "r²SCAN DFPT Γ-point phonons with their ground state (10 atoms, 432 k-points): 88 s on 16 vCPUs (AMD EPYC).", "Together these used 43 vCPU-minutes."]}}